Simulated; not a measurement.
{"material": "A free film of polar orthorhombic (Pca2₁) Hf0.5Zr0.5O2 with (001) faces, 6 layers of cations thick, at its crystal's own lattice, with 2 × (H2O taken up) on each face of the cell", "series": ["A free film of polar orthorhombic (Pca2₁) Hf0.5Zr0.5O2 with (001) faces, 6 layers of cations thick, at its crystal's own lattice, with both faces ended alike. What changes is the ending.", "A free film of polar orthorhombic (Pca2₁) Hf0.5Zr0.5O2 with (001) faces, 6 layers of cations thick, at its crystal's own lattice, with 2 × (H2O taken up) on each face of the cell. What changes is what cancels the polarisation's bound charge.", "A free film of a compound in the phase polar orthorhombic (Pca2₁) with (001) faces, 6 layers of cations thick, at its crystal's own lattice, with 2 × (H2O taken up) on each face of the cell. What changes is the compound.", "A free film of Hf0.5Zr0.5O2 with faces that come from the fluorite cube's {100}, 6 layers of cations thick, at its crystal's own lattice, with 2 × (H2O taken up) on each face of the cell. What changes is the phase and its face.", "A free film of polar orthorhombic (Pca2₁) Hf0.5Zr0.5O2 with (001) faces, 6 layers of cations thick, at its crystal's own lattice, with n × (H2O taken up) on each face of the cell. What changes is the number n.", "A free film of polar orthorhombic (Pca2₁) Hf0.5Zr0.5O2 with (001) faces, at its crystal's own lattice, with 2 × (H2O taken up) on each face of the cell. What changes is the thickness."], "method": "Plane-wave PAW DFT in VASP 6.6.1, with static nuclei and a 600 eV cutoff, on a neutral periodic film of Zr6Hf6O28H8 with 14 Å of vacuum and a dipole correction. It was cut from the crystal's r²SCAN+rVV10 structure (indexed on a cell of 5.249, 5.038 and 5.061 Å at 90.0°, 90.0° and 90.0°), with a face of 5.038 × 5.249 Å at 90.0°. Hf and Zr fill alternate planes, which cross the film. Energies are on a 2×2 k-mesh that is shifted off Γ. Levels are on a 2×2 one with Γ, which can miss a band's edge, and so are HSE06's energies, as differences from r²SCAN+rVV10's. One-shot HSE06 is HSE06's energy and levels on r²SCAN+rVV10's orbitals, without self-consistency. There is no vibrational energy, substrate or electrode. The learned potential PET-MAD, with an electrostatic term of ours, relaxed 1086 arrangements of a face on 1 cut of the crystal, with the inside held, and then 91 whole films. It also relaxed 3 starts made from the forms that like films take at another thickness or strain, in a smaller cell or in a like compound, or from its own with Hf and Zr exchanged. This film comes from such a start. With steps from PET-MAD, r²SCAN+rVV10 relaxed 10 structures, and this is the lowest. The others ended +0.12, +0.15, +0.17, +0.26, +0.33, +0.74, +0.74, +0.76 and +0.76 eV from it. One that only DFT keeps may have little or no barrier against leaving its phase. No larger cell was searched, and no other phase unless this film or a like one fell into it. Every atom was free, with no symmetry. The other functionals' values are single points on that structure and on its crystal's. By our own marks, a film keeps its phase if at most a twentieth of its middle layers' bonds break, as few are new, and as vectors they lie within 0.35 Å of the crystal's on average. A bond that moves by over 1.2 Å counts as broken.", "known_errors": ["r²SCAN+rVV10's adsorption energies of water, with no vibrations, against 10 heats measured on oxides' powders: 39% off on average (our mark is 25%), and 10 are too large in size; the changes between them are 59% off (mark 50%), and 26 of 33 go the right way. This missed our marks.", "r²SCAN+rVV10's adsorption energies of water and ammonia, with no vibrations, against 6 from thermal desorption off single faces of TiO2 and MgO: 24% off on average (our mark is 25%), and 5 are too large in size; the changes between them are 40% off (mark 50%), and 6 of 6 go the right way. This met our marks.", "r²SCAN+rVV10's surface energies with water, against 7 measured on powders: 62% off on average (our mark is 25%), and 0 are too large in size; the changes between them are 92% off (mark 50%), and 13 of 17 go the right way. This missed our marks.", "The crystals' ionisation energies in HSE06, one-shot or self-consistent, against 9 from photoemission on oxides and GaN: 7% off on average (our mark is 10%), and 3 are too large in size; the changes between them are 71% off (mark 50%), and 24 of 27 go the right way. This missed our marks.", "A search with twice the effort, from another seed, found a lower form, by over 0.02 J/m², in 3 of 34 films with an ending or moved ions that keep their phase. The largest gain was 0.09 J/m², or 8% of their mean surface energy.", "The records give the forms so found, but a film with no such start may have missed as much.", "With hydrogen on the faces, the levels depend on which of several nearly tied arrangements is lowest. In 33 of our first 94 watered films with several forms, those within 0.1 eV of each other differed by over 0.5 eV in the vacuum's step, and by up to 1.9 eV, or 30% of an ionisation energy.", "In PBEsol, Quantum ESPRESSO's energies for each area differ from VASP's by 1.1% on average, in 82 of our bare films.", "On average over the 306 of our bare Hf0.5Zr0.5O2 films that had both, one-shot HSE06 differs from self-consistent HSE06 by 0.2% in the energy for each area, +0.05 eV (+0.6%) in the ionisation energy and +0.13 eV (+2.4%) in the gap."], "doubts": ["Some of these results are doubtful; see the notes after them."], "thickness_at_the_crystal's_density_nm": 1.52, "r²SCAN+rVV10_phase": "Of the 42 bonds that its middle has as cut, it has broken 2, and it has made 4 new. As vectors they lie 0.58 Å from the crystal's. The coordination there is 6.7. So it has left its phase, as it was cut. Of the compound's crystals that we calculated, each turned and strained to fit, the nearest to its middle is monoclinic (P2₁/c), with the atoms a root-mean-square 0.15 Å off, and the next is tetragonal (P4₂/nmc), at 0.35 Å.", "energies": {"about": "The film's energy over that of its crystal and the gases, for the area of its two faces, so it's their mean. The cell takes up 4 H2O, as free molecules at 0 K.", "excess_energy_J_per_m2": {"r²SCAN+rVV10": -0.124, "r²SCAN": -0.201, "PBEsol": -0.246, "LDA": -0.598, "one-shot HSE06": -0.152, "HSE06": -0.16}, "the_compound's_usual_phase": "monoclinic (P2₁/c)", "the_film's_energy_over_that_phase's_crystal_and_the_gases_meV_per_cation": {"r²SCAN+rVV10": 5.1, "r²SCAN": 0.1, "PBEsol": -11.9, "LDA": -120.7, "one-shot HSE06": 24.8, "HSE06": 23.2}, "its_own_crystal's_part_of_that_meV_per_cation": {"r²SCAN+rVV10": 39.3, "r²SCAN": 55.3, "PBEsol": 55.8, "LDA": 43.9, "one-shot HSE06": 66.7, "HSE06": 67.1}, "coverage": "7.56 × (H2O taken up) per nm²", "energy_of_the_change_from_the_bare_film_eV": {"for": "each (H2O taken up)", "r²SCAN+rVV10": -1.571, "r²SCAN": -1.382, "PBEsol": -1.371, "LDA": -1.922, "one-shot HSE06": -1.208, "HSE06": -1.212, "methods_agree_on_the_sign": "yes"}}, "r²SCAN+rVV10_stress": {"about": "The film's stress beyond its crystal's, as the mean of its two faces. It's positive where a face would shrink, and x is along the cell's first axis.", "excess_stress_N_per_m": {"xx": -6.34, "yy": -7.22, "xy": -0.1}}, "r²SCAN+rVV10_polarisation": {"the_crystal's_bound_charge_by_formal_charges": "0.91 e on each face of the cell (55 μC/cm²), positive on the bottom"}, "levels_eV": {"the_top's_vacuum_over_the_bottom's": {"r²SCAN+rVV10": 0.44, "r²SCAN": 0.44, "PBEsol": 0.43, "LDA": 0.44, "HSE06": 0.44}, "about_the_edges": "Against the vacuum beside each face. The film's own edges are its last filled and first empty levels, wherever in the film they lie.", "the_film's_own_edges": {"r²SCAN+rVV10": {"top": {"ionisation_energy": 5.49, "electron_affinity": 1.05}, "bottom": {"ionisation_energy": 5.06, "electron_affinity": 0.62}, "gap": 4.44}, "one-shot HSE06": {"top": {"ionisation_energy": 6.23, "electron_affinity": 1.03}, "bottom": {"ionisation_energy": 5.8, "electron_affinity": 0.6}, "gap": 5.2}, "HSE06": {"top": {"ionisation_energy": 6.18, "electron_affinity": 1.08}, "bottom": {"ionisation_energy": 5.73, "electron_affinity": 0.64}, "gap": 5.09}}}, "r²SCAN+rVV10_structure": {"about": "Coordinations are Hoppe's effective ones, with their weighted bond lengths. An anion's charge is Bader's, with its hydrogens'. A face's anions are those down to 1.2 Å under its outer layer of cations.", "space_group_within_0.05_A": "P1", "its_cut_leaves_two_like_faces": false, "the_crystal": {"coordination": 6.8, "bond_A": 2.139, "bader_charge_e": 2.67, "anions": ["4 O on 3 cations at 2.11 Å, -1.33 e", "4 O on 4 cations at 2.18 Å, -1.34 e"]}, "layers_of_cations_from_the_top": {"coordination": [6.7, 6.7, 6.7, 6.7, 6.7, 6.7], "bond_A": [2.128, 2.12, 2.118, 2.118, 2.121, 2.127], "bader_charge_e": [2.68, 2.66, 2.66, 2.66, 2.67, 2.69]}, "spacings_between_them_A": [2.781, 2.342, 2.811, 2.348, 2.769], "their_changes_from_the_crystal's_percent": [9.9, -7.5, 11.1, -7.2, 9.4], "each_face's_anions_and_any_foreign_ones_inside": {"top": ["2 O on 3 cations at 2.08 Å, -1.29 e", "4 OH on 2 cations at 2.19 Å, -0.69 e"], "bottom": ["2 O on 3 cations at 2.09 Å, -1.30 e", "4 OH on 2 cations at 2.19 Å, -0.70 e"]}, "cell_A": [[5.038, 0.0, 0.0], [-0.002, 5.249, 0.0], [0.0, 0.0, 31.4]], "fractional_positions": {"H": "0.0021 0.9696 0.7767; 0.5227 0.9925 0.7628; 0.2276 0.3013 0.7500; 0.7033 0.6811 0.7447; 0.1818 0.3102 0.2551; 0.8152 0.8094 0.2551; 0.4834 0.0230 0.2237; 0.5044 0.5283 0.2233", "O": "0.9288 0.9234 0.7495; 0.0770 0.4191 0.7473; 0.4441 0.0583 0.7371; 0.5700 0.5575 0.7355; 0.0414 0.0343 0.6717; 0.9608 0.5353 0.6705; 0.5350 0.2853 0.6564; 0.4597 0.7855 0.6549; 0.0031 0.3124 0.5887; 0.9988 0.8172 0.5885; 0.4987 0.3442 0.5748; 0.5025 0.8489 0.5744; 0.9451 0.3878 0.5088; 0.0485 0.8886 0.5079; 0.5487 0.1072 0.4912; 0.4447 0.6083 0.4904; 0.0018 0.1471 0.4245; 0.9989 0.6509 0.4244; 0.4982 0.1806 0.4108; 0.5023 0.6842 0.4105; 0.9621 0.2079 0.3439; 0.0297 0.7087 0.3433; 0.5320 0.9692 0.3284; 0.4603 0.4709 0.3276; 0.9385 0.9441 0.2638; 0.0603 0.4467 0.2637; 0.4272 0.0892 0.2507; 0.5641 0.5937 0.2502", "Hf": "0.7883 0.2422 0.7076; 0.2862 0.0787 0.6192; 0.7879 0.0830 0.5444; 0.2870 0.9134 0.4547; 0.7833 0.9187 0.3802; 0.2736 0.7681 0.2919", "Zr": "0.2226 0.7297 0.7074; 0.7135 0.5784 0.6187; 0.2120 0.5833 0.5443; 0.7122 0.4133 0.4550; 0.2145 0.4183 0.3800; 0.7218 0.2688 0.2919"}}, "notes_on_the_results": {"doubts": ["This film has left the phase that it was cut from, so its values are those of the lowest form that was found, and its energy for each area isn't that phase's surface energy. ", "The bare film leaves this phase, so the energy of the change from it includes that, and is only rough. "]}, "run_times": ["a crystal's r²SCAN+rVV10 relaxation in VASP, with steps from PET-MAD, 6 runs (12 to 24 atoms): 219 to 776 s each on 16 vCPUs (AMD EPYC, Intel Xeon).", "a search of the faces with the learned potential PET-MAD, 5 runs (36 to 48 atoms): 232 to 540 s each on 16 vCPUs (AMD EPYC, Intel Xeon).", "a film's r²SCAN+rVV10 relaxation in VASP, with steps from PET-MAD, 27 runs (36 to 48 atoms): 504 to 4,136 s each on 16 vCPUs (AMD EPYC, Intel Xeon).", "relaxations with the learned potential PET-MAD, 5 runs (36 to 48 atoms): 45 to 91 s each on 8 vCPUs (AMD EPYC, Intel Xeon).", "a film's single points in VASP, in r²SCAN+rVV10, r²SCAN, PBEsol and the LDA, with Bader's charges by critic2, 2 runs (36 to 48 atoms): 469 to 667 s each on 16 vCPUs (Intel Xeon).", "a film's one-shot HSE06 single point in VASP, after one in r²SCAN+rVV10, 2 runs (36 to 48 atoms): 390 to 613 s each on 16 vCPUs (AMD EPYC, Intel Xeon).", "a film's HSE06 single point in VASP, after one in r²SCAN+rVV10, 2 runs (36 to 48 atoms): 2,094 to 2,507 s each on 32 vCPUs (AMD EPYC).", "a crystal's single points in VASP, in r²SCAN+rVV10, r²SCAN, PBEsol and the LDA, with Bader's charges by critic2 (12 atoms): 192 s on 8 vCPUs (AMD EPYC).", "a crystal's one-shot HSE06 single point in VASP, after one in r²SCAN+rVV10, 3 runs (12 atoms): 125 to 210 s each on 8 vCPUs (AMD EPYC).", "a crystal's HSE06 single point in VASP, after one in r²SCAN+rVV10 (12 atoms): 576 s on 16 vCPUs (Intel Xeon).", "a crystal's single points in VASP, in r²SCAN+rVV10, r²SCAN, PBEsol and the LDA, with Bader's charges by critic2, 2 runs (12 atoms): 215 to 322 s each on 16 vCPUs (AMD EPYC).", "a crystal's HSE06 single point in VASP, after one in r²SCAN+rVV10, 2 runs (12 atoms): 929 to 1,308 s each on 32 vCPUs (AMD EPYC).", "a molecule's r²SCAN+rVV10 relaxation in VASP, and its single points in the other functionals (3 atoms): 457 s on 16 vCPUs (AMD EPYC)."]}